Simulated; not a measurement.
{"formula": "Li2MgPdO4", "space_group": "P2/m", "property": "Bader charges", "method": {"name": "r²SCAN, with Bader's analysis of the density", "program": "our DFT code", "known_error": "In our tests on over 100 crystals, our DFT code's and VASP's mean charges of an element differed by 0.01 e in the median, and by about 0.3 e at most, in perchlorates, where our DFT code's match a calculation with all the electrons."}, "notes": ["Sites are numbered by element in the order of the structure's list, and are given only where an element's atoms differ by 0.05 e or more.", "A Bader charge is not an oxidation state: in a salt it's usually smaller, and in an alloy it also counts how the atoms share the space.", "Our own script averages the atoms' charges, and gives any maximum of the density on a bond between two like atoms of a non-metal or metalloid to those atoms.", "The remaining notes are on the crystal's structure and ground state.", "In our tests on compounds of Rh, Ir, Pd, Pt or Au with oxygen or a halogen, the gap in r²SCAN was typically 30 to 50% narrower than HSE06's, which may itself be too wide."], "values": {"mean_charges_e": {"Li": 0.91, "Mg": 1.74, "Pd": 1.42, "O": -1.24}, "charges_of_unlike_sites_e": {"O1": -1.36, "O2": -1.12}, "mean_basin_volumes_Å3": {"Li": 3.0, "Mg": 4.3, "Pd": 10.8, "O": 13.0}}, "structure": {"cell": {"a": 5.088, "b": 2.982, "c": 5.101, "beta": 108.72}, "sites": [["Li", "1a", 0, 0, 0], ["Li", "1f", 0, 0.5, 0.5], ["Mg", "1e", 0.5, 0.5, 0], ["Pd", "1g", 0.5, 0, 0.5], ["O", "2m", 0.2654, 0, 0.7551], ["O", "2n", 0.2715, 0.5, 0.2705]], "relaxed_in": "r²SCAN", "starting_structure": "a calculated one from the Alexandria database"}, "ground_state": {"method": "r²SCAN", "program": "our DFT code", "energy_above_hull_meV_per_atom": 30, "magnetic_order": "none"}, "run_times": {"this_property": ["Our DFT code, r²SCAN single point with Bader charges (8 atoms, 540 k-points): 22 s on 4 vCPUs (Intel Xeon)."]}}